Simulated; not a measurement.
{"formula": "LaCuHf2N4", "space_group": "Cmcm", "property": "point defect", "of": {"defect": "Hf on La's site"}, "method": {"name": "HSE06 supercell at one k-point, with the atoms held where r²SCAN left them after a search in PBEsol, and corrected for its size", "program": "VASP 6.6.1, with our DFT code for the band gap and the permittivities, and pydefect 0.10.1 for the correction"}, "notes": ["Only the nearest neighbours are listed, so longer bonds may be left out.", "A shallow level's depth isn't the hybrid's own, since the model takes its mass and permittivity from the study in r²SCAN."], "caution": "Some of these results are doubtful; see the notes after them.", "values": {"host_band_gap_eV": 1.01, "stable_charges": [1, 0], "further_charges_may_be_stable": true, "transition_levels": [{"charges": "+1/0", "above_valence_band_eV": 1.01, "below_conduction_band_eV": 0.0, "kind": "shallow donor"}]}, "structure": {"cell": {"a": 3.302, "b": 10.955, "c": 11.208}, "sites": [["La", "4c", 0, 0.1028, 0.25], ["Cu", "4c", 0, 0.8375, 0.25], ["Hf", "8f", 0, 0.3657, 0.0556], ["N", "4a", 0, 0, 0], ["N", "4c", 0, 0.4417, 0.25], ["N", "8f", 0, 0.2634, 0.6051]], "relaxed_in": "r²SCAN", "starting_structure": "a calculated one from the Alexandria database"}, "ground_state": {"method": "r²SCAN", "program": "our DFT code", "energy_above_hull_meV_per_atom": 38, "magnetic_order": "none"}, "notes_on_the_results": {"notes": ["Charges from +1 to −1 were calculated, in a supercell of 80 atoms whose images lie 9.9 Å apart. There, at one mean-value k-point, away from Γ, VASP relaxed ten defect structures with PBEsol, and then, with r²SCAN, the best at each charge that the defect held. A relaxation stops, often at its first step in the second functional, once it is predicted to gain under 4 meV more in the first or 8 meV in the second, and that gain is counted. One that runs out of steps may have up to 50 meV left. The size correction (after Kumagai and Oba) uses a static permittivity of 37 to 90 by axis, from our DFT code's perturbation theory with r²SCAN. That functional gives this crystal a direct gap of only 0.50 eV, so the permittivity is a rough one, from a coarse k-mesh that avoids the points of high symmetry.", "VASP then ran HSE06 on two of the defect's structures and on the perfect cell, with the atoms held. Those are the states that were stable in r²SCAN or might become so, with any other spin that lay lowest in PBEsol but that neither of the two could hold, and the hybrid hasn't tested any other charge. The valence-band top is the perfect cell's highest level, moved by r²SCAN's step from its k-point to the true top, and the gap of 1.0 eV is HSE06's by our DFT code. These values leave out spin–orbit coupling, which hardly changes the ground state's gap.", "As the Fermi level rises through the gap, the defect's charge goes from +1 to 0. (+1/0) is shallow: no deeper state of its electron was found, and a hydrogen-like model with a calculated band mass of 0.78 free-electron masses binds it by under 0.01 eV. No negative state was found to be stable in the gap.", "Counting from the valence-band top, the study from r²SCAN's energies, in the same gap, has (+1/0) shallow, under 0.01 eV from the conduction-band bottom by a hydrogen-like model.", "At a charge of +1, it has 5 N at 2.08 to 2.34 Å and 1 Cu at 2.75 Å, where La had 6 N at 2.42 to 2.74 Å and 1 Cu at 2.91 Å (of which 2 N are now 3.48 Å away), and lies 0.8 Å off the site.", "In HSE06 some of the charge is in a band at a charge of 0, so that state is left out.", "Where Hf has a partly filled d or f shell, its levels are less sure, since its structures and spins come from semilocal functionals, and a hybrid too can misplace such a shell. At a charge of −1 the extra electrons spread widely from each of the search's usual starting structures that settled in PBEsol, whose conduction band lies too low. So four distorted starting structures were relaxed again at a k-point where that band lies 0.35 eV higher. None gave a settled structure with those electrons localised in the gap. A DX centre isn't ruled out.", "These further numbers aren't settled. A state at a charge of 0 isn't counted, since some of the charge is in a band. If it is counted, then by HSE06's own states, at +1 and 0, (+1/0) lies 0.23 eV inside the conduction band. The energy of so spread an electron depends on the cell. At its one k-point, the perfect crystal's lowest empty level lies 0.38 eV above the conduction-band bottom, and the electron gains up to 0.13 eV by exchange with itself.", "The remaining notes are on the crystal's structure and ground state.", "In r²SCAN, a gap as narrow as this crystal's is often half the real one, or less."], "on_the_method": {"known_error": "This sort of defect wasn't checked systematically, but donors' levels deeper than 0.1 eV were 0.3 eV from measured ones on average, and anion vacancies' 0.5 eV."}}, "run_times": {"this_property": ["Our DFT code, r²SCAN single point (16 atoms, 48 k-points): 12 s on 4 vCPUs (AMD EPYC).", "Our DFT code, HSE06 single point with band energies (16 atoms, 96 k-points, bands at 2 k-points): 3.9 min on 16 vCPUs (AMD EPYC).", "Our DFT code, r²SCAN single point with band energies (16 atoms, 96 k-points, bands at 4 k-points): 17 s on 4 vCPUs (AMD EPYC).", "Our DFT code, r²SCAN DFPT permittivity and Born charges with their ground state (16 atoms, 40 k-points): 3.6 min on 16 vCPUs (AMD EPYC).", "Our DFT code, r²SCAN DFPT Γ-point phonons with their ground state (16 atoms, 40 k-points): 23 min on 16 vCPUs (AMD EPYC).", "pydefect, finite-size charge corrections, 10 runs: 2 to 4 s each on 4 vCPUs, summing to 25 s.", "Its runs, timed or not, include those on the perfect crystal, and the semilocal search for the defect's structures."]}}